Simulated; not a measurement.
{"material": "amorphous Al₀.₅Ta₀.₅O₁.₄₅N₀.₃₆ on GaN", "family": "amorphous insulators on GaN and silicon carbide", "design": {"channel": "GaN", "host": "Al", "guest": "Ta", "share": 0.5, "nitrogen": 0.2}, "what": "one periodic stack of amorphous Al₀.₅Ta₀.₅O₁.₄₅N₀.₃₆ and GaN(0001), with two interfaces", "formula": "Al20Ga120Ta20H18N136O65", "method": "Quenched from the melt with the learned potential PET-MAD, and partly relaxed in r²SCAN with the channel's inner planes held. The barriers use this stack's line-up, HSE06 edges for the channel, and dielectric-dependent PBE0 edges for the vibrating glass. The channel is two mirrored halves, whose backs are capped with hydrogen and face each other across a gap.", "check_against_measurements": {"summary": "Barriers for holes were compared with 18 photoemission values from three groups, mostly of simple oxides on GaN. A change of insulator within one group's values was 0.63 eV off, against 1.03 eV for predicting no change, but among the metal oxides alone it was hardly better than predicting no change. Barriers for electrons failed the same check (1.6 eV off, no better than no change), and oxynitrides, the interface's own dipole and the other properties are unchecked.", "properties": {"barrier for holes": {"bar": "missed, with an error in a change of 0.63 eV, where 0.5 was allowed and predicting no change gives 1.03", "least_change_taken_as_resolved": "0.65 eV"}}, "failed": {"barrier for electrons": "an error in a change of 1.63 eV, against a bar of 0.50 and 1.60 for predicting no change"}}, "caveats": ["The hybrid's gaps of these glasses can miss those of real films by about 2 eV either way. Silica's is 9.9 eV against a measured 8.9 (Afanas'ev and Stesmans, 2000), and MgO's barriers on GaN are 2.3 eV for holes and 0.1 for electrons, against a measured 1.2 and 2.8 (Supardan and colleagues, 2019)."], "caution": "Some of these results are doubtful; see the notes after them.", "against_photoemission": "This very pair wasn't compared. In the check's Al₂O₃ on GaN, the insulator's conduction edge over the channel's valence edge is 0.13 eV above the median of 3 series of measurements (whose values span 0.8 eV), and the barrier for holes is within 0.1 eV of the median of 2 series of measurements (whose values span 0.8 eV). In the check's Al₀.₆₄Ti₀.₃₆O₁.₆₈ on GaN, the insulator's conduction edge over the channel's valence edge is 1.55 eV above one group's measured value, and the barrier for holes is 0.66 eV above one group's measured value. In the check's Ta₂O₅ on GaN, the insulator's conduction edge over the channel's valence edge is 0.78 eV above one group's measured value, and the barrier for holes is 0.44 eV above one group's measured value. Nitrogen moves the valence edge, and this design may miss by another amount.", "quench_ps": 13.8, "barriers_ev": {"electrons": 1.331, "holes": 0.283}, "r2scan_gap_at_one_k_point_ev": 1.762, "largest_force_left_ev_angstrom": 0.103, "structure_from_learned_potential": {"lattice_angstrom": [[9.567, 5.524, 0.0], [-9.567, 5.524, 0.0], [0.0, 0.0, 46.509]], "sites_fractional": [["Ga", 0.9998, 0.5061, 0.6006], ["Ga", 0.1664, 0.8429, 0.6042], ["Ga", 0.9954, 0.9967, 0.6031], ["Ga", 0.1632, 0.3461, 0.6013], ["Ga", 0.3308, 0.6728, 0.6052], ["Ga", 0.3382, 0.1882, 0.6027], ["Ga", 0.4894, 0.4851, 0.6012], ["Ga", 0.6566, 0.8196, 0.6051], ["Ga", 0.5065, 0.0127, 0.6056], ["Ga", 0.6718, 0.3365, 0.6], ["Ga", 0.8343, 0.6686, 0.6021], ["Ga", 0.8415, 0.1684, 0.6052], ["N", 0.1693, 0.6752, 0.5899], ["N", 0.3365, 0.0129, 0.591], ["N", 0.1608, 0.1711, 0.5906], ["N", 0.336, 0.5107, 0.5889], ["N", 0.5003, 0.8388, 0.5916], ["N", 0.5081, 0.3338, 0.5857], ["N", 0.6606, 0.6586, 0.59], ["N", 0.8244, 0.9915, 0.5911], ["N", 0.6751, 0.1686, 0.5899], ["N", 0.834, 0.5053, 0.588], ["N", 0.9996, 0.835, 0.5885], ["N", 0.9964, 0.3372, 0.5874], ["Ga", 0.1679, 0.6683, 0.5477], ["Ga", 0.3343, 0.002, 0.5484], ["Ga", 0.1657, 0.1668, 0.5478], ["Ga", 0.334, 0.5023, 0.5471], ["Ga", 0.5003, 0.8342, 0.5486], ["Ga", 0.5008, 0.3331, 0.5454], ["Ga", 0.666, 0.6659, 0.5476], ["Ga", 0.8316, 0.9988, 0.5484], ["Ga", 0.6679, 0.1659, 0.5478], ["Ga", 0.8333, 0.5008, 0.5465], ["Ga", 0.0005, 0.8336, 0.5471], ["Ga", 0.9988, 0.3331, 0.5466], ["N", 0.0, 0.5, 0.5337], ["N", 0.1667, 0.8333, 0.5337], ["N", 0.0, 0.0, 0.5337], ["N", 0.1667, 0.3333, 0.5337], ["N", 0.3333, 0.6667, 0.5337], ["N", 0.3333, 0.1667, 0.5337], ["N", 0.5, 0.5, 0.5337], ["N", 0.6667, 0.8333, 0.5337], ["N", 0.5, 0.0, 0.5337], ["N", 0.6667, 0.3333, 0.5337], ["N", 0.8333, 0.6667, 0.5337], ["N", 0.8333, 0.1667, 0.5337], ["Ga", 0.0, 0.5, 0.4916], ["Ga", 0.1667, 0.8333, 0.4916], ["Ga", 0.0, 0.0, 0.4916], ["Ga", 0.1667, 0.3333, 0.4916], ["Ga", 0.3333, 0.6667, 0.4916], ["Ga", 0.3333, 0.1667, 0.4916], ["Ga", 0.5, 0.5, 0.4916], ["Ga", 0.6667, 0.8333, 0.4916], ["Ga", 0.5, 0.0, 0.4916], ["Ga", 0.6667, 0.3333, 0.4916], ["Ga", 0.8333, 0.6667, 0.4916], ["Ga", 0.8333, 0.1667, 0.4916], ["N", 0.1667, 0.6667, 0.4778], ["N", 0.3333, 1.0, 0.4778], ["N", 0.1667, 0.1667, 0.4778], ["N", 0.3333, 0.5, 0.4778], ["N", 0.5, 0.8333, 0.4778], ["N", 0.5, 0.3333, 0.4778], ["N", 0.6667, 0.6667, 0.4778], ["N", 0.8333, 1.0, 0.4778], ["N", 0.6667, 0.1667, 0.4778], ["N", 0.8333, 0.5, 0.4778], ["N", 0.0, 0.8333, 0.4778], ["N", 1.0, 0.3333, 0.4778], ["Ga", 0.1667, 0.6667, 0.4357], ["Ga", 0.3333, 1.0, 0.4357], ["Ga", 0.1667, 0.1667, 0.4357], ["Ga", 0.3333, 0.5, 0.4357], ["Ga", 0.5, 0.8333, 0.4357], ["Ga", 0.5, 0.3333, 0.4357], ["Ga", 0.6667, 0.6667, 0.4357], ["Ga", 0.8333, 1.0, 0.4357], ["Ga", 0.6667, 0.1667, 0.4357], ["Ga", 0.8333, 0.5, 0.4357], ["Ga", 0.0, 0.8333, 0.4357], ["Ga", 1.0, 0.3333, 0.4357], ["N", 0.0, 0.5, 0.422], ["N", 0.1667, 0.8333, 0.422], ["N", 0.0, 0.0, 0.422], ["N", 0.1667, 0.3333, 0.422], ["N", 0.3333, 0.6667, 0.422], ["N", 0.3333, 0.1667, 0.422], ["N", 0.5, 0.5, 0.422], ["N", 0.6667, 0.8333, 0.422], ["N", 0.5, 0.0, 0.422], ["N", 0.6667, 0.3333, 0.422], ["N", 0.8333, 0.6667, 0.422], ["N", 0.8333, 0.1667, 0.422], ["Ga", 0.0, 0.5, 0.3799], ["Ga", 0.1667, 0.8333, 0.3799], ["Ga", 0.0, 0.0, 0.3799], ["Ga", 0.1667, 0.3333, 0.3799], ["Ga", 0.3333, 0.6667, 0.3799], ["Ga", 0.3333, 0.1667, 0.3799], ["Ga", 0.5, 0.5, 0.3799], ["Ga", 0.6667, 0.8333, 0.3799], ["Ga", 0.5, 0.0, 0.3799], ["Ga", 0.6667, 0.3333, 0.3799], ["Ga", 0.8333, 0.6667, 0.3799], ["Ga", 0.8333, 0.1667, 0.3799], ["N", 0.1667, 0.6667, 0.3661], ["N", 0.3333, 1.0, 0.3661], ["N", 0.1667, 0.1667, 0.3661], ["N", 0.3333, 0.5, 0.3661], ["N", 0.5, 0.8333, 0.3661], ["N", 0.5, 0.3333, 0.3661], ["N", 0.6667, 0.6667, 0.3661], ["N", 0.8333, 1.0, 0.3661], ["N", 0.6667, 0.1667, 0.3661], ["N", 0.8333, 0.5, 0.3661], ["N", 0.0, 0.8333, 0.3661], ["N", 1.0, 0.3333, 0.3661], ["H", 0.3333, 1.0, 0.3442], ["H", 0.1667, 0.1667, 0.3442], ["H", 0.3333, 0.5, 0.3442], ["H", 0.5, 0.8333, 0.3442], ["H", 0.6667, 0.6667, 0.3442], ["H", 0.6667, 0.1667, 0.3442], ["H", 0.8333, 0.5, 0.3442], ["H", 0.0, 0.8333, 0.3442], ["H", 1.0, 0.3333, 0.3442], ["Ga", 0.0003, 0.5014, 0.0036], ["Ga", 0.1626, 0.8332, 0.0023], ["Ga", 0.9987, 0.0045, 0.9985], ["Ga", 0.1635, 0.3342, 0.9983], ["Ga", 0.3308, 0.6625, 0.0006], ["Ga", 0.3359, 0.1667, 0.0023], ["Ga", 0.4954, 0.4966, 0.9998], ["Ga", 0.6667, 0.8316, 0.0011], ["Ga", 0.4931, 0.99, 0.9996], ["Ga", 0.6686, 0.3348, 0.9975], ["Ga", 0.83, 0.6686, 0.0009], ["Ga", 0.826, 0.1609, 0.9991], ["N", 0.1673, 0.6701, 0.0154], ["N", 0.3318, 0.9982, 0.015], ["N", 0.1662, 0.1671, 0.0125], ["N", 0.3297, 0.4946, 0.0144], ["N", 0.5001, 0.8298, 0.0141], ["N", 0.5032, 0.3335, 0.014], ["N", 0.6625, 0.664, 0.0144], ["N", 0.8333, 0.9991, 0.0138], ["N", 0.6599, 0.164, 0.012], ["N", 0.8299, 0.5009, 0.0134], ["N", 0.9956, 0.8364, 0.014], ["N", 0.9929, 0.3274, 0.0139], ["Ga", 0.1676, 0.6677, 0.0567], ["Ga", 0.3338, 0.9998, 0.0564], ["Ga", 0.1662, 0.1669, 0.0553], ["Ga", 0.3329, 0.4989, 0.0558], ["Ga", 0.5, 0.8329, 0.0559], ["Ga", 0.5014, 0.3341, 0.0557], ["Ga", 0.6658, 0.6661, 0.056], ["Ga", 0.8338, 0.0001, 0.0558], ["Ga", 0.6657, 0.1667, 0.0549], ["Ga", 0.8318, 0.4997, 0.0558], ["Ga", 0.9993, 0.8342, 0.056], ["Ga", 0.9992, 0.3315, 0.0558], ["N", 0.0, 0.5, 0.0696], ["N", 0.1667, 0.8333, 0.0696], ["N", 0.0, 0.0, 0.0696], ["N", 0.1667, 0.3333, 0.0696], ["N", 0.3333, 0.6667, 0.0696], ["N", 0.3333, 0.1667, 0.0696], ["N", 0.5, 0.5, 0.0696], ["N", 0.6667, 0.8333, 0.0696], ["N", 0.5, 0.0, 0.0696], ["N", 0.6667, 0.3333, 0.0696], ["N", 0.8333, 0.6667, 0.0696], ["N", 0.8333, 0.1667, 0.0696], ["Ga", 0.0, 0.5, 0.1117], ["Ga", 0.1667, 0.8333, 0.1117], ["Ga", 0.0, 0.0, 0.1117], ["Ga", 0.1667, 0.3333, 0.1117], ["Ga", 0.3333, 0.6667, 0.1117], ["Ga", 0.3333, 0.1667, 0.1117], ["Ga", 0.5, 0.5, 0.1117], ["Ga", 0.6667, 0.8333, 0.1117], ["Ga", 0.5, 0.0, 0.1117], ["Ga", 0.6667, 0.3333, 0.1117], ["Ga", 0.8333, 0.6667, 0.1117], ["Ga", 0.8333, 0.1667, 0.1117], ["N", 0.1667, 0.6667, 0.1254], ["N", 0.3333, 1.0, 0.1254], ["N", 0.1667, 0.1667, 0.1254], ["N", 0.3333, 0.5, 0.1254], ["N", 0.5, 0.8333, 0.1254], ["N", 0.5, 0.3333, 0.1254], ["N", 0.6667, 0.6667, 0.1254], ["N", 0.8333, 1.0, 0.1254], ["N", 0.6667, 0.1667, 0.1254], ["N", 0.8333, 0.5, 0.1254], ["N", 0.0, 0.8333, 0.1254], ["N", 1.0, 0.3333, 0.1254], ["Ga", 0.1667, 0.6667, 0.1675], ["Ga", 0.3333, 1.0, 0.1675], ["Ga", 0.1667, 0.1667, 0.1675], ["Ga", 0.3333, 0.5, 0.1675], ["Ga", 0.5, 0.8333, 0.1675], ["Ga", 0.5, 0.3333, 0.1675], ["Ga", 0.6667, 0.6667, 0.1675], ["Ga", 0.8333, 1.0, 0.1675], ["Ga", 0.6667, 0.1667, 0.1675], ["Ga", 0.8333, 0.5, 0.1675], ["Ga", 0.0, 0.8333, 0.1675], ["Ga", 1.0, 0.3333, 0.1675], ["N", 0.0, 0.5, 0.1813], ["N", 0.1667, 0.8333, 0.1813], ["N", 0.0, 0.0, 0.1813], ["N", 0.1667, 0.3333, 0.1813], ["N", 0.3333, 0.6667, 0.1813], ["N", 0.3333, 0.1667, 0.1813], ["N", 0.5, 0.5, 0.1813], ["N", 0.6667, 0.8333, 0.1813], ["N", 0.5, 0.0, 0.1813], ["N", 0.6667, 0.3333, 0.1813], ["N", 0.8333, 0.6667, 0.1813], ["N", 0.8333, 0.1667, 0.1813], ["Ga", 0.0, 0.5, 0.2234], ["Ga", 0.1667, 0.8333, 0.2234], ["Ga", 0.0, 0.0, 0.2234], ["Ga", 0.1667, 0.3333, 0.2234], ["Ga", 0.3333, 0.6667, 0.2234], ["Ga", 0.3333, 0.1667, 0.2234], ["Ga", 0.5, 0.5, 0.2234], ["Ga", 0.6667, 0.8333, 0.2234], ["Ga", 0.5, 0.0, 0.2234], ["Ga", 0.6667, 0.3333, 0.2234], ["Ga", 0.8333, 0.6667, 0.2234], ["Ga", 0.8333, 0.1667, 0.2234], ["N", 0.1667, 0.6667, 0.2371], ["N", 0.3333, 1.0, 0.2371], ["N", 0.1667, 0.1667, 0.2371], ["N", 0.3333, 0.5, 0.2371], ["N", 0.5, 0.8333, 0.2371], ["N", 0.5, 0.3333, 0.2371], ["N", 0.6667, 0.6667, 0.2371], ["N", 0.8333, 1.0, 0.2371], ["N", 0.6667, 0.1667, 0.2371], ["N", 0.8333, 0.5, 0.2371], ["N", 0.0, 0.8333, 0.2371], ["N", 1.0, 0.3333, 0.2371], ["H", 0.3333, 1.0, 0.2591], ["H", 0.1667, 0.1667, 0.2591], ["H", 0.3333, 0.5, 0.2591], ["H", 0.5, 0.8333, 0.2591], ["H", 0.6667, 0.6667, 0.2591], ["H", 0.6667, 0.1667, 0.2591], ["H", 0.8333, 0.5, 0.2591], ["H", 0.0, 0.8333, 0.2591], ["H", 1.0, 0.3333, 0.2591], ["N", 0.1686, 0.8565, 0.6448], ["Ta", 0.4766, 0.9067, 0.7166], ["O", 0.6731, 0.8176, 0.9604], ["O", 0.7542, 0.75, 0.7416], ["O", 0.8898, 0.8113, 0.8021], ["O", 0.9601, 0.3634, 0.8522], ["O", 0.3715, 0.1623, 0.9628], ["O", 0.6566, 0.3273, 0.6395], ["O", 0.935, 0.1422, 0.798], ["O", 0.9787, 0.5049, 0.6397], ["O", 0.8155, 0.5067, 0.7383], ["N", 0.4668, 0.2698, 0.9068], ["O", 0.1336, 0.7931, 0.7801], ["Al", 0.4991, 0.3176, 0.9443], ["O", 0.3117, 0.9779, 0.9125], ["Ta", 0.9165, 0.3118, 0.8903], ["O", 0.6635, 0.4435, 0.8486], ["O", 0.5997, 0.7182, 0.6446], ["Al", 0.4525, 0.6755, 0.6678], ["O", 0.9044, 0.5518, 0.8168], ["O", 0.3817, 0.0777, 0.7958], ["Ta", 0.1451, 0.5128, 0.9406], ["O", 0.2168, 0.9421, 0.8645], ["O", 0.6265, 0.6737, 0.8393], ["Ta", 0.9863, 0.374, 0.6629], ["Ta", 0.4947, 0.3615, 0.8714], ["Al", 0.3322, 0.8736, 0.657], ["O", 0.4202, 0.8435, 0.803], ["O", 0.8395, 0.6861, 0.6419], ["N", 0.3515, 0.2092, 0.8528], ["O", 0.0127, 0.9552, 0.7521], ["Al", 0.3011, 0.1452, 0.8164], ["Al", 0.487, 0.0156, 0.7858], ["O", 0.0926, 0.423, 0.6977], ["Al", 0.8332, 0.4996, 0.7001], ["O", 0.738, 0.2847, 0.8968], ["O", 0.7093, 0.5377, 0.9153], ["Ta", 0.8897, 0.9295, 0.7221], ["O", 0.971, 0.662, 0.6892], ["Al", 0.276, 0.3629, 0.6562], ["N", 0.4836, 0.787, 0.8579], ["Ta", 0.5581, 0.6994, 0.8804], ["O", 0.3408, 0.3066, 0.7983], ["Al", 0.4102, 0.78, 0.9358], ["O", 0.9337, 0.9926, 0.8577], ["O", 0.9177, 0.2826, 0.7443], ["Ta", 0.5358, 0.768, 0.8206], ["Al", 0.7718, 0.4179, 0.923], ["N", 0.3094, 0.6345, 0.9615], ["Ta", 0.9171, 0.9883, 0.8185], ["O", 0.0922, 0.6495, 0.8641], ["Ta", 0.2407, 0.7097, 0.7812], ["O", 0.3495, 0.7231, 0.6463], ["O", 0.993, 0.011, 0.9552], ["Ta", 0.4872, 0.4068, 0.6996], ["O", 0.6684, 0.5509, 0.7897], ["O", 0.8065, 0.8099, 0.688], ["O", 0.2467, 0.7082, 0.9152], ["O", 0.6609, 0.1163, 0.7792], ["Al", 0.0932, 0.4192, 0.7355], ["O", 0.0122, 0.5137, 0.9649], ["O", 0.1623, 0.5801, 0.8098], ["O", 0.3834, 0.3426, 0.6303], ["Ta", 0.7368, 0.974, 0.9304], ["Al", 0.8225, 0.1405, 0.771], ["O", 0.0542, 0.9535, 0.6978], ["Al", 0.8177, 0.173, 0.7141], ["N", 0.4949, 0.445, 0.7413], ["O", 0.425, 0.9259, 0.9622], ["O", 0.1756, 0.4234, 0.6384], ["N", 0.8903, 0.1317, 0.9078], ["O", 0.7733, 0.0967, 0.9618], ["Al", 0.3215, 0.993, 0.949], ["N", 0.0122, 0.8187, 0.9082], ["O", 0.3312, 0.884, 0.695], ["Ta", 0.6961, 0.5679, 0.7507], ["O", 0.1759, 0.1384, 0.9065], ["Al", 0.9977, 0.8508, 0.9453], ["O", 0.9733, 0.9641, 0.6425], ["N", 0.5037, 0.0305, 0.6469], ["N", 0.9071, 0.1942, 0.6438], ["O", 0.563, 0.9259, 0.9179], ["Ta", 0.3687, 0.4382, 0.7727], ["Al", 0.9919, 0.1047, 0.6638], ["Ta", 0.0742, 0.1975, 0.9271], ["O", 0.7868, 0.0175, 0.7415], ["O", 0.67, 0.3408, 0.9559], ["O", 0.4239, 0.6128, 0.7909], ["Al", 0.7075, 0.6706, 0.6656], ["O", 0.1156, 0.0358, 0.8081], ["Al", 0.0298, 0.5312, 0.8361], ["O", 0.9553, 0.4723, 0.9151], ["Ta", 0.6528, 0.6442, 0.9384], ["O", 0.1148, 0.3757, 0.9058], ["N", 0.7425, 0.8157, 0.9029], ["Ta", 0.0093, 0.8229, 0.6679], ["Ta", 0.7793, 0.6069, 0.8275], ["O", 0.4077, 0.8912, 0.7537], ["O", 0.6273, 0.084, 0.7063], ["O", 0.839, 0.7099, 0.9608], ["Ta", 0.1577, 0.796, 0.8904], ["O", 0.1666, 0.2075, 0.6707], ["N", 0.5234, 0.4864, 0.9599], ["Ta", 0.6068, 0.2025, 0.6691], ["O", 0.7129, 0.9145, 0.8122], ["O", 0.4883, 0.6623, 0.92], ["Al", 0.3008, 0.1007, 0.8879], ["O", 0.1513, 0.8769, 0.9635], ["O", 0.5048, 0.7707, 0.7005], ["Al", 0.0559, 0.895, 0.7829], ["O", 0.2059, 0.3699, 0.7526], ["N", 0.1372, 0.3339, 0.9582], ["O", 0.4711, 0.23, 0.6885], ["N", 0.4065, 0.4983, 0.6796], ["N", 0.675, 0.5211, 0.6906], ["O", 0.8741, 0.7248, 0.8571], ["N", 0.8107, 0.3222, 0.6879], ["Al", 0.9034, 0.8511, 0.8829], ["O", 0.9065, 0.0919, 0.697], ["O", 0.4461, 0.5026, 0.8756], ["O", 0.1799, 0.5939, 0.7491]]}, "structure_after_r2scan": {"lattice_angstrom": [[9.567, 5.524, 0.0], [-9.567, 5.524, 0.0], [0.0, 0.0, 46.509]], "sites_fractional": [["Ga", 0.001, 0.5048, 0.6009], ["Ga", 0.168, 0.8416, 0.6044], ["Ga", 0.9969, 0.9955, 0.6033], ["Ga", 0.1653, 0.3452, 0.6013], ["Ga", 0.3323, 0.6717, 0.6053], ["Ga", 0.3394, 0.1865, 0.6027], ["Ga", 0.4908, 0.4839, 0.6014], ["Ga", 0.6575, 0.8184, 0.6053], ["Ga", 0.5085, 0.0117, 0.6056], ["Ga", 0.6725, 0.3353, 0.6004], ["Ga", 0.8357, 0.668, 0.6023], ["Ga", 0.8434, 0.1676, 0.6054], ["N", 0.1704, 0.6738, 0.59], ["N", 0.338, 0.0118, 0.5911], ["N", 0.1622, 0.1703, 0.5905], ["N", 0.3379, 0.5099, 0.5889], ["N", 0.5015, 0.8374, 0.5916], ["N", 0.5093, 0.333, 0.5858], ["N", 0.662, 0.6578, 0.5901], ["N", 0.826, 0.9906, 0.5912], ["N", 0.6767, 0.1684, 0.59], ["N", 0.8353, 0.5043, 0.5883], ["N", 0.0011, 0.8341, 0.5887], ["N", 0.9983, 0.3368, 0.5876], ["Ga", 0.168, 0.6681, 0.5478], ["Ga", 0.3345, 0.002, 0.5485], ["Ga", 0.1658, 0.1667, 0.5478], ["Ga", 0.3342, 0.5023, 0.5472], ["Ga", 0.5005, 0.8341, 0.5487], ["Ga", 0.501, 0.333, 0.5455], ["Ga", 0.6661, 0.6657, 0.5477], ["Ga", 0.8316, 0.9986, 0.5485], ["Ga", 0.668, 0.166, 0.548], ["Ga", 0.8334, 0.5007, 0.5468], ["Ga", 0.0007, 0.8335, 0.5472], ["Ga", 0.999, 0.3331, 0.5467], ["N", 0.0, 0.5, 0.5337], ["N", 0.1667, 0.8333, 0.5337], ["N", 0.0, 0.0, 0.5337], ["N", 0.1667, 0.3333, 0.5337], ["N", 0.3333, 0.6667, 0.5337], ["N", 0.3333, 0.1667, 0.5337], ["N", 0.5, 0.5, 0.5337], ["N", 0.6667, 0.8333, 0.5337], ["N", 0.5, 0.0, 0.5337], ["N", 0.6667, 0.3333, 0.5337], ["N", 0.8333, 0.6667, 0.5337], ["N", 0.8333, 0.1667, 0.5337], ["Ga", 0.0, 0.5, 0.4916], ["Ga", 0.1667, 0.8333, 0.4916], ["Ga", 0.0, 0.0, 0.4916], ["Ga", 0.1667, 0.3333, 0.4916], ["Ga", 0.3333, 0.6667, 0.4916], ["Ga", 0.3333, 0.1667, 0.4916], ["Ga", 0.5, 0.5, 0.4916], ["Ga", 0.6667, 0.8333, 0.4916], ["Ga", 0.5, 0.0, 0.4916], ["Ga", 0.6667, 0.3333, 0.4916], ["Ga", 0.8333, 0.6667, 0.4916], ["Ga", 0.8333, 0.1667, 0.4916], ["N", 0.1667, 0.6667, 0.4778], ["N", 0.3333, 1.0, 0.4778], ["N", 0.1667, 0.1667, 0.4778], ["N", 0.3333, 0.5, 0.4778], ["N", 0.5, 0.8333, 0.4778], ["N", 0.5, 0.3333, 0.4778], ["N", 0.6667, 0.6667, 0.4778], ["N", 0.8333, 1.0, 0.4778], ["N", 0.6667, 0.1667, 0.4778], ["N", 0.8333, 0.5, 0.4778], ["N", 0.0, 0.8333, 0.4778], ["N", 1.0, 0.3333, 0.4778], ["Ga", 0.1667, 0.6667, 0.4357], ["Ga", 0.3333, 1.0, 0.4357], ["Ga", 0.1667, 0.1667, 0.4357], ["Ga", 0.3333, 0.5, 0.4357], ["Ga", 0.5, 0.8333, 0.4357], ["Ga", 0.5, 0.3333, 0.4357], ["Ga", 0.6667, 0.6667, 0.4357], ["Ga", 0.8333, 1.0, 0.4357], ["Ga", 0.6667, 0.1667, 0.4357], ["Ga", 0.8333, 0.5, 0.4357], ["Ga", 0.0, 0.8333, 0.4357], ["Ga", 1.0, 0.3333, 0.4357], ["N", 0.0, 0.5, 0.422], ["N", 0.1667, 0.8333, 0.422], ["N", 0.0, 0.0, 0.422], ["N", 0.1667, 0.3333, 0.422], ["N", 0.3333, 0.6667, 0.422], ["N", 0.3333, 0.1667, 0.422], ["N", 0.5, 0.5, 0.422], ["N", 0.6667, 0.8333, 0.422], ["N", 0.5, 0.0, 0.422], ["N", 0.6667, 0.3333, 0.422], ["N", 0.8333, 0.6667, 0.422], ["N", 0.8333, 0.1667, 0.422], ["Ga", 0.0, 0.5, 0.3799], ["Ga", 0.1667, 0.8333, 0.3799], ["Ga", 0.0, 0.0, 0.3799], ["Ga", 0.1667, 0.3333, 0.3799], ["Ga", 0.3333, 0.6667, 0.3799], ["Ga", 0.3333, 0.1667, 0.3799], ["Ga", 0.5, 0.5, 0.3799], ["Ga", 0.6667, 0.8333, 0.3799], ["Ga", 0.5, 0.0, 0.3799], ["Ga", 0.6667, 0.3333, 0.3799], ["Ga", 0.8333, 0.6667, 0.3799], ["Ga", 0.8333, 0.1667, 0.3799], ["N", 0.1667, 0.6667, 0.3661], ["N", 0.3333, 1.0, 0.3661], ["N", 0.1667, 0.1667, 0.3661], ["N", 0.3333, 0.5, 0.3661], ["N", 0.5, 0.8333, 0.3661], ["N", 0.5, 0.3333, 0.3661], ["N", 0.6667, 0.6667, 0.3661], ["N", 0.8333, 1.0, 0.3661], ["N", 0.6667, 0.1667, 0.3661], ["N", 0.8333, 0.5, 0.3661], ["N", 0.0, 0.8333, 0.3661], ["N", 1.0, 0.3333, 0.3661], ["H", 0.3333, 1.0, 0.3442], ["H", 0.1667, 0.1667, 0.3442], ["H", 0.3333, 0.5, 0.3442], ["H", 0.5, 0.8333, 0.3442], ["H", 0.6667, 0.6667, 0.3442], ["H", 0.6667, 0.1667, 0.3442], ["H", 0.8333, 0.5, 0.3442], ["H", 0.0, 0.8333, 0.3442], ["H", 1.0, 0.3333, 0.3442], ["Ga", 0.0008, 0.5002, 0.0036], ["Ga", 0.1634, 0.8327, 0.0023], ["Ga", 0.9995, 0.0041, 0.9984], ["Ga", 0.164, 0.3335, 0.9984], ["Ga", 0.331, 0.6616, 0.0003], ["Ga", 0.337, 0.166, 0.0021], ["Ga", 0.4962, 0.4957, 0.9996], ["Ga", 0.6677, 0.8313, 0.0008], ["Ga", 0.4941, 0.9892, 0.9995], ["Ga", 0.6691, 0.3334, 0.9975], ["Ga", 0.8313, 0.6684, 0.0008], ["Ga", 0.8264, 0.1597, 0.999], ["N", 0.1676, 0.6695, 0.0153], ["N", 0.3327, 0.9975, 0.0149], ["N", 0.1673, 0.1663, 0.0125], ["N", 0.3307, 0.494, 0.0143], ["N", 0.501, 0.829, 0.014], ["N", 0.504, 0.3327, 0.0139], ["N", 0.6635, 0.6636, 0.0142], ["N", 0.8342, 0.9983, 0.0138], ["N", 0.6606, 0.1632, 0.0121], ["N", 0.8305, 0.5003, 0.0133], ["N", 0.9967, 0.8362, 0.014], ["N", 0.9932, 0.3266, 0.0139], ["Ga", 0.1677, 0.6676, 0.0566], ["Ga", 0.3339, 0.9998, 0.0563], ["Ga", 0.1663, 0.1668, 0.0552], ["Ga", 0.333, 0.4988, 0.0557], ["Ga", 0.5001, 0.8328, 0.0558], ["Ga", 0.5015, 0.334, 0.0556], ["Ga", 0.6657, 0.6661, 0.0558], ["Ga", 0.8338, 0.9999, 0.0557], ["Ga", 0.6657, 0.1666, 0.0548], ["Ga", 0.8318, 0.4997, 0.0557], ["Ga", 0.9993, 0.8343, 0.0559], ["Ga", 0.9991, 0.3314, 0.0557], ["N", 0.0, 0.5, 0.0696], ["N", 0.1667, 0.8333, 0.0696], ["N", 0.0, 0.0, 0.0696], ["N", 0.1667, 0.3333, 0.0696], ["N", 0.3333, 0.6667, 0.0696], ["N", 0.3333, 0.1667, 0.0696], ["N", 0.5, 0.5, 0.0696], ["N", 0.6667, 0.8333, 0.0696], ["N", 0.5, 0.0, 0.0696], ["N", 0.6667, 0.3333, 0.0696], ["N", 0.8333, 0.6667, 0.0696], ["N", 0.8333, 0.1667, 0.0696], ["Ga", 0.0, 0.5, 0.1117], ["Ga", 0.1667, 0.8333, 0.1117], ["Ga", 0.0, 0.0, 0.1117], ["Ga", 0.1667, 0.3333, 0.1117], ["Ga", 0.3333, 0.6667, 0.1117], ["Ga", 0.3333, 0.1667, 0.1117], ["Ga", 0.5, 0.5, 0.1117], ["Ga", 0.6667, 0.8333, 0.1117], ["Ga", 0.5, 0.0, 0.1117], ["Ga", 0.6667, 0.3333, 0.1117], ["Ga", 0.8333, 0.6667, 0.1117], ["Ga", 0.8333, 0.1667, 0.1117], ["N", 0.1667, 0.6667, 0.1254], ["N", 0.3333, 1.0, 0.1254], ["N", 0.1667, 0.1667, 0.1254], ["N", 0.3333, 0.5, 0.1254], ["N", 0.5, 0.8333, 0.1254], ["N", 0.5, 0.3333, 0.1254], ["N", 0.6667, 0.6667, 0.1254], ["N", 0.8333, 1.0, 0.1254], ["N", 0.6667, 0.1667, 0.1254], ["N", 0.8333, 0.5, 0.1254], ["N", 0.0, 0.8333, 0.1254], ["N", 1.0, 0.3333, 0.1254], ["Ga", 0.1667, 0.6667, 0.1675], ["Ga", 0.3333, 1.0, 0.1675], ["Ga", 0.1667, 0.1667, 0.1675], ["Ga", 0.3333, 0.5, 0.1675], ["Ga", 0.5, 0.8333, 0.1675], ["Ga", 0.5, 0.3333, 0.1675], ["Ga", 0.6667, 0.6667, 0.1675], ["Ga", 0.8333, 1.0, 0.1675], ["Ga", 0.6667, 0.1667, 0.1675], ["Ga", 0.8333, 0.5, 0.1675], ["Ga", 0.0, 0.8333, 0.1675], ["Ga", 1.0, 0.3333, 0.1675], ["N", 0.0, 0.5, 0.1813], ["N", 0.1667, 0.8333, 0.1813], ["N", 0.0, 0.0, 0.1813], ["N", 0.1667, 0.3333, 0.1813], ["N", 0.3333, 0.6667, 0.1813], ["N", 0.3333, 0.1667, 0.1813], ["N", 0.5, 0.5, 0.1813], ["N", 0.6667, 0.8333, 0.1813], ["N", 0.5, 0.0, 0.1813], ["N", 0.6667, 0.3333, 0.1813], ["N", 0.8333, 0.6667, 0.1813], ["N", 0.8333, 0.1667, 0.1813], ["Ga", 0.0, 0.5, 0.2234], ["Ga", 0.1667, 0.8333, 0.2234], ["Ga", 0.0, 0.0, 0.2234], ["Ga", 0.1667, 0.3333, 0.2234], ["Ga", 0.3333, 0.6667, 0.2234], ["Ga", 0.3333, 0.1667, 0.2234], ["Ga", 0.5, 0.5, 0.2234], ["Ga", 0.6667, 0.8333, 0.2234], ["Ga", 0.5, 0.0, 0.2234], ["Ga", 0.6667, 0.3333, 0.2234], ["Ga", 0.8333, 0.6667, 0.2234], ["Ga", 0.8333, 0.1667, 0.2234], ["N", 0.1667, 0.6667, 0.2371], ["N", 0.3333, 1.0, 0.2371], ["N", 0.1667, 0.1667, 0.2371], ["N", 0.3333, 0.5, 0.2371], ["N", 0.5, 0.8333, 0.2371], ["N", 0.5, 0.3333, 0.2371], ["N", 0.6667, 0.6667, 0.2371], ["N", 0.8333, 1.0, 0.2371], ["N", 0.6667, 0.1667, 0.2371], ["N", 0.8333, 0.5, 0.2371], ["N", 0.0, 0.8333, 0.2371], ["N", 1.0, 0.3333, 0.2371], ["H", 0.3333, 1.0, 0.2591], ["H", 0.1667, 0.1667, 0.2591], ["H", 0.3333, 0.5, 0.2591], ["H", 0.5, 0.8333, 0.2591], ["H", 0.6667, 0.6667, 0.2591], ["H", 0.6667, 0.1667, 0.2591], ["H", 0.8333, 0.5, 0.2591], ["H", 0.0, 0.8333, 0.2591], ["H", 1.0, 0.3333, 0.2591], ["N", 0.1727, 0.8555, 0.6449], ["Ta", 0.4809, 0.9039, 0.717], ["O", 0.6744, 0.8158, 0.9603], ["O", 0.7586, 0.7478, 0.7414], ["O", 0.8922, 0.8071, 0.8024], ["O", 0.9608, 0.361, 0.852], ["O", 0.3742, 0.1611, 0.9627], ["O", 0.6576, 0.3257, 0.6399], ["O", 0.9369, 0.1391, 0.7983], ["O", 0.9814, 0.5023, 0.6402], ["O", 0.8168, 0.5021, 0.7382], ["N", 0.4687, 0.2643, 0.9067], ["O", 0.1362, 0.7898, 0.7806], ["Al", 0.5019, 0.3157, 0.9439], ["O", 0.3132, 0.9748, 0.9124], ["Ta", 0.9174, 0.3083, 0.8901], ["O", 0.667, 0.4389, 0.8486], ["O", 0.6026, 0.7176, 0.6449], ["Al", 0.4545, 0.6728, 0.668], ["O", 0.9075, 0.5496, 0.8166], ["O", 0.386, 0.0754, 0.7962], ["Ta", 0.1459, 0.5098, 0.9407], ["O", 0.2179, 0.9402, 0.8644], ["O", 0.6227, 0.6644, 0.8393], ["Ta", 0.9891, 0.3714, 0.6631], ["Ta", 0.499, 0.3588, 0.8715], ["Al", 0.3362, 0.8726, 0.6574], ["O", 0.4229, 0.8407, 0.8034], ["O", 0.843, 0.6857, 0.6421], ["N", 0.3552, 0.2071, 0.8529], ["O", 0.0149, 0.954, 0.7527], ["Al", 0.3043, 0.1432, 0.8163], ["Al", 0.4888, 0.0108, 0.7859], ["O", 0.0949, 0.4208, 0.6979], ["Al", 0.8353, 0.4979, 0.7002], ["O", 0.7393, 0.2801, 0.8971], ["O", 0.7097, 0.5329, 0.9155], ["Ta", 0.8934, 0.9277, 0.7225], ["O", 0.9738, 0.6598, 0.6893], ["Al", 0.2781, 0.3601, 0.6565], ["N", 0.4836, 0.7809, 0.8578], ["Ta", 0.5565, 0.6934, 0.8804], ["O", 0.3439, 0.3035, 0.798], ["Al", 0.4108, 0.7777, 0.9356], ["O", 0.9365, 0.9898, 0.8579], ["O", 0.9199, 0.2795, 0.7445], ["Ta", 0.5371, 0.7618, 0.8204], ["Al", 0.7728, 0.4138, 0.9229], ["N", 0.3112, 0.6327, 0.9613], ["Ta", 0.92, 0.9851, 0.8187], ["O", 0.0918, 0.6468, 0.8643], ["Ta", 0.2437, 0.7069, 0.7815], ["O", 0.3523, 0.7215, 0.6465], ["O", 0.9956, 0.011, 0.9552], ["Ta", 0.4909, 0.4046, 0.6994], ["O", 0.6701, 0.5487, 0.7897], ["O", 0.8116, 0.8122, 0.6878], ["O", 0.248, 0.7063, 0.9151], ["O", 0.6624, 0.1112, 0.7789], ["Al", 0.0952, 0.4161, 0.7357], ["O", 0.0153, 0.5139, 0.965], ["O", 0.1668, 0.5791, 0.8106], ["O", 0.3847, 0.34, 0.6305], ["Ta", 0.7373, 0.9728, 0.9303], ["Al", 0.8252, 0.1372, 0.7712], ["O", 0.0585, 0.9497, 0.6985], ["Al", 0.8197, 0.1699, 0.7143], ["N", 0.4984, 0.4429, 0.741], ["O", 0.4261, 0.9243, 0.9622], ["O", 0.1779, 0.4198, 0.6386], ["N", 0.8928, 0.1284, 0.908], ["O", 0.7725, 0.0943, 0.9619], ["Al", 0.3232, 0.9915, 0.9489], ["N", 0.013, 0.8166, 0.908], ["O", 0.3369, 0.884, 0.6953], ["Ta", 0.699, 0.565, 0.7507], ["O", 0.1794, 0.1362, 0.9068], ["Al", 0.9996, 0.8502, 0.9451], ["O", 0.978, 0.9637, 0.6426], ["N", 0.5075, 0.0284, 0.6468], ["N", 0.9078, 0.1914, 0.6442], ["O", 0.5637, 0.9235, 0.9178], ["Ta", 0.3699, 0.4339, 0.7721], ["Al", 0.9932, 0.1022, 0.6641], ["Ta", 0.077, 0.1957, 0.9269], ["O", 0.7879, 0.0137, 0.7417], ["O", 0.6723, 0.3385, 0.956], ["O", 0.4255, 0.6099, 0.7898], ["Al", 0.7117, 0.671, 0.6658], ["O", 0.1191, 0.0316, 0.8085], ["Al", 0.032, 0.5293, 0.8363], ["O", 0.9558, 0.4682, 0.9151], ["Ta", 0.654, 0.6414, 0.9383], ["O", 0.1158, 0.3727, 0.9057], ["N", 0.7422, 0.8113, 0.903], ["Ta", 0.0135, 0.8216, 0.6682], ["Ta", 0.7808, 0.6026, 0.8274], ["O", 0.4086, 0.8866, 0.7539], ["O", 0.6306, 0.0806, 0.7057], ["O", 0.8412, 0.7099, 0.9609], ["Ta", 0.1594, 0.7948, 0.8903], ["O", 0.1677, 0.2054, 0.6711], ["N", 0.5247, 0.4833, 0.9598], ["Ta", 0.6099, 0.1996, 0.6693], ["O", 0.7154, 0.9084, 0.8128], ["O", 0.4894, 0.6593, 0.9203], ["Al", 0.3042, 0.0988, 0.8878], ["O", 0.1531, 0.8763, 0.9635], ["O", 0.5069, 0.7667, 0.7009], ["Al", 0.0579, 0.8911, 0.7833], ["O", 0.2074, 0.3647, 0.752], ["N", 0.1344, 0.3309, 0.9586], ["O", 0.4755, 0.2261, 0.6891], ["N", 0.4092, 0.4957, 0.6798], ["N", 0.6784, 0.5216, 0.6906], ["O", 0.872, 0.7197, 0.8574], ["N", 0.8135, 0.3205, 0.6882], ["Al", 0.9031, 0.8475, 0.8828], ["O", 0.9106, 0.0908, 0.6974], ["O", 0.4451, 0.4955, 0.8765], ["O", 0.1811, 0.5891, 0.7496]]}, "definitions": "The barrier for holes is the channel's valence edge less the insulator's, and that for electrons is the insulator's conduction edge less the channel's. By our own rule, the glass's valence edge passes over one filled level for every 20 anions, which in oxides usually puts it 0.2 to 0.7 eV under the highest, and with nitrogen can put it further. Its conduction edge passes over up to as many empty levels that are spread over fewer than ten atoms.", "notes_on_the_results": {"known_limit": "Against 12 measured cases on GaN and SiC, ten of this method's conduction edges were within about 0.8 eV, as often high as low. MgO's was about 3 eV too low, and that of an oxide of Al and Ti 1.5 eV too high. So a change in the barrier for electrons between insulators was no better than predicting none. "}, "run_times": ["r²SCAN and HSE06 on the channel's crystal (4 atoms): 11 s on 16 vCPUs (Intel Xeon).", "melt, quench and vibrations of the glass with PET-MAD, 6 runs (107 atoms): 2,196 to 2,547 s each on 4 vCPUs (AMD EPYC).", "r²SCAN relaxation of the glass in the DFT code, 6 runs (107 atoms): 166 to 390 s each on 16 vCPUs (AMD EPYC, Intel Xeon).", "levels of the glass in the DFT code, once with HSE06 and twice with dielectric-dependent PBE0, 6 runs (107 atoms): 155 to 775 s each on 16 vCPUs (AMD EPYC, Intel Xeon).", "melt and quench of the insulator on the channel with PET-MAD, 10 runs (289 atoms): 1,052 to 3,709 s each on 16 vCPUs (AMD EPYC, Intel Xeon).", "r²SCAN relaxation of the stack in the DFT code, 10 runs (379 atoms): 379 to 1,660 s each on 16 vCPUs (AMD EPYC, Intel Xeon)."]}